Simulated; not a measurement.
{"formula": "La(SeO3)F", "space_group": "P-1", "property": "relaxed structure and formation energy", "method": {"name": "r²SCAN", "program": "dft", "known_error": "On oxides and halides in our tests, it missed measured formation enthalpies by 0.07 eV per atom and volumes by 1% on average. Its competing phases and elements may have used any of our builds. Put on one zero, their energies agreed within 0.13 meV per atom in nine of ten, but about one magnetic run in fifty ended in another state."}, "notes": ["A learned potential took the relaxation's first steps, and DFT finished it. No distortion of lower symmetry was looked for, except any that an order of spins or orbitals brings, so the crystal may be unstable against one.", "The hull is built from a list of measured and predicted phases of these elements, in the same method. Most of those were relaxed by a learned potential and then loosely by DFT, which in a few left the potential's cell as it was.", "A label such as O1 counts that element's sites, in the structure's order.", "The formation energy is relative to double hcp La, trigonal Se, O₂ molecules and F₂ molecules.", "The gap in r²SCAN is typically 20 to 30% too narrow, by our tests."], "structure": {"cell": {"a": 4.672, "b": 6.799, "c": 7.368, "alpha": 92.66, "beta": 94.56, "gamma": 97.56}, "sites": [["La", "2i", 0.0498, 0.1484, 0.2588], ["Se", "2i", 0.1853, 0.3485, 0.777], ["O", "2i", 0.0375, 0.1845, 0.9262], ["O", "2i", 0.071, 0.5047, 0.2613], ["O", "2i", 0.1242, 0.1807, 0.5913], ["F", "2i", 0.4491, 0.8288, 0.7566]], "relaxed_in": "r²SCAN", "before_relaxation": {"source": "a guess, made by putting other elements into another crystal's structure, and relaxing or resizing it with learned potentials", "space_group": "P-1", "cell": {"a": 4.675, "b": 6.826, "c": 7.356, "alpha": 92.1, "beta": 93.91, "gamma": 96.9}, "sites": [["La", "2i", 0.0425, 0.1462, 0.2586], ["Se", "2i", 0.1892, 0.3464, 0.775], ["O", "2i", 0.0411, 0.183, 0.9258], ["O", "2i", 0.0628, 0.5017, 0.2589], ["O", "2i", 0.1205, 0.181, 0.5899], ["F", "2i", 0.4567, 0.8327, 0.7524]]}}, "values": {"formation_energy_eV_per_atom": -2.538, "energy_above_hull_meV_per_atom": 57, "cohesive_energy_eV_per_atom": 5.18, "band_gap_eV": 4.78, "gap_is_direct": false, "least_direct_gap_eV": 4.79, "density_g_per_cm3": 4.1, "volume_Å3_per_atom": 19.24, "magnetic_order": "none", "dimensions_of_bonding": 3, "is_polar": false, "nearest_neighbours_Å": {"Se–O": 1.67, "La–F": 2.34}, "neighbours": {"La": "2 F at 2.34 and 2.35 Å and 5 O at 2.41 to 2.60 Å", "Se": "3 O (1 at 1.67 and 2 at 1.72 Å) [SeO₃ trigonal pyramid]", "O1": "1 Se at 1.72 Å and 2 La at 2.47 and 2.56 Å", "O2": "1 Se at 1.67 Å and 1 La at 2.41 Å", "O3": "1 Se at 1.72 Å and 2 La at 2.44 and 2.60 Å", "F": "2 La at 2.34 and 2.35 Å (170° apart)"}, "lowest_mixture_of_other_formulas": [{"formula": "La3(SeO3)4F", "space_group": "P6_3mc", "share_of_atoms": 0.833, "formation_energy_eV_per_atom": -2.213, "structure_is_by_analogy": true}, {"formula": "LaF3", "space_group": "P-3c1", "share_of_atoms": 0.167, "formation_energy_eV_per_atom": -4.508, "structure_is_from": "the Materials Project"}], "energy_above_that_mixture_meV_per_atom": 57}, "notes_on_the_results": {"notes": ["Through its 5 O and 2 F, La shares edges with 2 La and 1 Se, and corners with 2 La and 3 Se. Through its 3 O, Se shares an edge with 1 La, and corners with 3 La.", "Another structure of this formula, one from the Materials Project in space group P2_1/c, lies 53 meV per atom below the crystal. That structure has a formation energy of −2.591 eV per atom and 15.2 Å³ per atom, and is listed with 72 atoms in its primitive cell. On its own mesh of k-points, that structure's gap is 4.3 eV in r²SCAN.", "The relaxed crystal is itself among the listed phases, one built by analogy with a form of LuSeO₃F.", "No moments survive from a start with parallel spins.", "The band gap is indirect, from a point near k = (−0.47, 0.13, 0.21) to the zone-boundary point k = (0.5, 0, −0.5). At their nearest, the two edges' k-points lie 0.27 Å⁻¹ apart. The least direct gap lies at a point near k = (−0.49, 0.09, 0.37). Here k is in the reciprocal axes of the conventional cell."]}, "run_times": {"relaxation_and_ground_state": ["The learned potential PET-MAD, first guess at the structure, which DFT may not use (12 atoms): 12 s on 4 vCPUs (AMD EPYC).", "r²SCAN single point (12 atoms, 40 k-points, spin-polarised): 17 s on 4 vCPUs (AMD EPYC).", "r²SCAN single point (12 atoms, 180 k-points): 9 s on 16 vCPUs (AMD EPYC).", "r²SCAN relaxation (12 atoms, 40 k-points, 9 steps): 14 s on 16 vCPUs (Intel Xeon).", "r²SCAN single point with band energies (12 atoms, 40 k-points, bands at 171 k-points): 11 s on 16 vCPUs (AMD EPYC).", "r²SCAN single point with band energies, 3 runs (12 atoms, 40 k-points): from 9 s (bands at 30 k-points) to 14 s (bands at 46 k-points) on 4 vCPUs (AMD EPYC), summing to 33 s.", "Together these used 13 vCPU-minutes."]}}